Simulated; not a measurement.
{"formula": "LiO2", "space_group": "Pnnm", "property": "surface energy and band edges", "of": {"face": "(0 0 1)", "termination": "half a plane of LiO2, with LiO2 at 1.37 Å beneath it as cut"}, "method": {"name": "r²SCAN on a slab, with HSE06 for the band edges that are marked so", "program": "dft", "known_error": "Magnets with a gap are untested, and on ten faces of other crystals ionisation energies were on average 0.8 eV too low in r²SCAN and 0.4 eV off in HSE06, and up to 1.7 and 1.1 too low."}, "notes": ["The slab was started in the crystal's magnetic order, and no other was tried at the face.", "The cut leaves half of one plane on each side, and a face that ends in a whole plane can have very different values.", "The cut breaks 20.4 Li–O (2.10 Å) bonds per nm², for the two new faces together.", "The slab's atoms weren't shaken in DFT, so any distortion that orders the orbitals at the face may have been missed. In our tests with a U on six faces whose ions have a choice of orbitals, shaking lowered two surface energies, by 12 and 23%.", "The slab is bare and stoichiometric. A learned potential (PET-OMat) chose its cut and starting positions, from which r²SCAN relaxed it, with its middle held. A reconstruction may have been missed.", "The remaining notes are on the crystal's structure and ground state.", "r²SCAN can choose the wrong magnetic order, or give one to a crystal that really has none."], "caution": "The crystal's structure or ground state is in some doubt; see the notes after the results.", "values": {"surface_energy_J_per_m2": 0.36, "ionisation_energy_eV": 4.74, "electron_affinity_eV": 4.35, "ionisation_energy_hse06_eV": 5.95, "electron_affinity_hse06_eV": 3.7, "gap_at_face_eV": 0.39, "tensile_surface_stress_averaged_over_directions_N_per_m": 0.3, "outer_atoms_move_out_from_slab_middle_A": {"O": -0.05, "Li": -0.21}}, "structure": {"cell": {"a": 4.052, "b": 4.835, "c": 2.741}, "sites": [["Li", "2a", 0, 0, 0], ["O", "4g", 0.1218, 0.4087, 0]], "relaxed_in": "r²SCAN", "starting_structure": "a calculated one from the Alexandria database", "slab": {"atoms": 72, "thickness_A": 16.4, "surface_cell": {"a": 4.84, "b": 8.1, "gamma": 90.0}}}, "ground_state": {"method": "r²SCAN", "program": "dft", "energy_above_hull_meV_per_atom": 40, "magnetic_order": "antiferromagnetic"}, "notes_on_the_results": {"notes": ["Another cut of this face gives 0.42 J/m².", "The remaining notes are on the crystal's structure and ground state.", "In r²SCAN, a gap as narrow as this crystal's is often half the real one, or less."]}, "run_times": {"this_property": ["The learned potential PET-OMat, first guess at the structure, which DFT may not use (12 atoms): 13 s on 4 vCPUs (AMD EPYC).", "The learned potential PET-OMat, screening and relaxations of candidate slabs, 3 runs (at most 96 atoms): from 90 s (1 face) to 5.3 min (12 faces) on 16 vCPUs (AMD EPYC), summing to 9.1 min.", "r²SCAN relaxation in a fixed cell (36 atoms, 25 k-points, spin-polarised, cell with vacuum, 7 steps): 81 s on 4 vCPUs (Intel Xeon 6975P-C).", "r²SCAN single point (36 atoms, 36 k-points, spin-polarised, cell with vacuum): 34 s on 16 vCPUs (AMD EPYC).", "r²SCAN single point (12 atoms, 288 k-points, spin-polarised): 8 s on 4 vCPUs (Intel Xeon 6975P-C).", "r²SCAN relaxation in a fixed cell, 6 runs (spin-polarised, cell with vacuum): from 42 s (60 atoms, 25 k-points, 2 steps) to 97 s (72 atoms, 15 k-points, 4 steps) on 16 vCPUs (Intel Xeon), summing to 6.8 min.", "r²SCAN relaxation in a fixed cell (36 atoms, 25 k-points, spin-polarised, cell with vacuum, 6 steps): 1.7 min on 4 vCPUs (Intel Xeon 6975P-C).", "r²SCAN single point, 11 runs (spin-polarised): from 5 s (12 atoms, 312 k-points) to 70 s (72 atoms, 24 k-points, cell with vacuum) on 16 vCPUs, summing to 6.8 min.", "r²SCAN single point, 2 runs (spin-polarised): 22 s (12 atoms, 252 k-points) and 71 s (36 atoms, 36 k-points, cell with vacuum) on 4 vCPUs.", "r²SCAN single point with band energies, 4 runs (spin-polarised, cell with vacuum): from 85 s (60 atoms, 36 k-points, bands at 28 k-points) to 2.2 min (72 atoms, 24 k-points, bands at 29 k-points) on 16 vCPUs (Intel Xeon), summing to 7.7 min.", "r²SCAN single point with band energies, 2 runs (12 atoms, bands at 1 k-point, spin-polarised): 8 s (72 k-points) and 12 s (180 k-points) on 4 vCPUs (Intel Xeon).", "HSE06 single point, 5 runs (spin-polarised): from 11 s (12 atoms, 72 k-points) to 3.0 min (48 atoms, 8 k-points, cell with vacuum) on 16 vCPUs (Intel Xeon), summing to 10 min.", "Together these used 11 vCPU-hours.", "These runs were for 4 cuts of its faces together."]}}